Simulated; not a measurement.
{"formula": "Rb2Pt(CN)4", "space_group": "Imma", "property": "electronic permittivity and Born charges", "method": {"name": "HSE06 perturbation theory, with the ions held, on the structure from r²SCAN", "program": "dft", "known_error": "In our tests of HSE06 on 19 crystals without moments, the electronic permittivity was typically 2% from the measured one, and at worst 35% too low."}, "notes": ["The indices and the reflectance, at normal incidence, hold well below the gap and above the vibrations, and the polarisability is by Clausius and Mossotti's relation. A single permittivity is a mean over directions, and the single index and the reflectance follow from the mean electronic permittivity. The principal indices are listed lowest first, and the birefringence is their spread.", "Tensors have x along a and y in the plane of a and b, and a Born tensor is that of the atom at its site's listed position, with a row for each direction of the field. An element's sites are numbered in the structure's order.", "The structure's stability wasn't tested in HSE06.", "The values leave out spin–orbit coupling.", "The remaining notes are on the crystal's structure and ground state.", "The gap in r²SCAN is typically 20 to 30% too narrow, by our tests.", "With spin–orbit coupling a gap in r²SCAN is usually too narrow, so it needn't be nearer the real one than the gap without."], "values": {"electronic_permittivity": 2.49, "refractive_index": 1.58, "principal_refractive_indices": [1.51, 1.608, 1.615], "birefringence": 0.104, "reflectance_below_the_gap": 0.05, "electronic_polarisability_Å3_per_formula_unit": 18.4, "electronic_permittivity_tensor": [[2.28, 0, 0], [0, 2.61, 0], [0, 0, 2.59]], "born_charges_e": [{"site": "Rb1", "mean": 1.2, "tensor": [[1.12, 0, 0], [0, 1.27, 0.34], [0, 0.38, 1.2]]}, {"site": "Rb2", "mean": 1.42, "tensor": [[1.25, 0, 0], [0, 1.52, 0], [0, 0, 1.5]]}, {"site": "Pt", "mean": -0.34, "tensor": [[0.36, 0, -0.15], [0, -0.69, 0], [-0.06, 0, -0.69]]}, {"site": "C1", "mean": 0.34, "tensor": [[-0.08, 0, -0.01], [0, 0.9, 0], [-0.02, 0, 0.21]]}, {"site": "C2", "mean": 0.35, "tensor": [[-0.07, 0, 0.14], [0, 0.21, 0], [0.07, 0, 0.92]]}, {"site": "N1", "mean": -0.91, "tensor": [[-0.6, 0, -0.08], [0, -1.47, 0], [-0.08, 0, -0.67]]}, {"site": "N2", "mean": -0.92, "tensor": [[-0.61, 0, -0.09], [0, -0.69, 0], [-0.03, 0, -1.47]]}]}, "structure": {"cell": {"a": 7.435, "b": 11.167, "c": 11.184}, "sites": [["Rb", "4a", 0, 0, 0], ["Rb", "4e", 0, 0.25, 0.7221], ["Pt", "4c", 0.25, 0.25, 0.25], ["C", "8g", 0.25, 0.0727, 0.25], ["C", "8i", 0.2373, 0.25, 0.0733], ["N", "8g", 0.25, 0.5315, 0.25], ["N", "8i", 0.2206, 0.25, 0.9699]], "relaxed_in": "r²SCAN", "starting_structure": "a measured one from the Crystallography Open Database"}, "ground_state": {"method": "r²SCAN", "program": "dft", "energy_above_hull_meV_per_atom": 0, "magnetic_order": "none"}, "run_times": {"this_property": ["HSE06 single point (22 atoms, 16 k-points): 20 s on 16 vCPUs (Intel Xeon).", "HSE06 DFPT permittivity and Born charges with their ground state (22 atoms, 16 k-points, further k-points of its own for the field's response): 1.9 min on 32 vCPUs (Intel Xeon).", "Together these used 68 vCPU-minutes."]}}